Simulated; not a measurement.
{"formula": "C14H18O12S2Zn", "space_group": "P-1", "property": "refractive index and optical absorption", "method": {"name": "r²SCAN+rVV10 by independent particles, moved to HSE06's gap, without excitons, local fields, phonons or spin–orbit coupling", "program": "dft", "known_error": "In our tests on 54 crystals with direct gaps over 1.2 eV, it missed the refractive index measured below the gap by 3% on average, while Abbe numbers were about a quarter too high, and absorption near the edge was often only half the measured."}, "notes": ["Local fields would lower the index and the absorption most for light polarised perpendicular to its chains.", "The onsets share the error of HSE06's gap. In our tests on 150 semiconductors to which it gave 1 to 4 eV, HSE06 missed the measured gap by 0.3 eV on average, and was up to about 1 eV too narrow in ionic ones.", "Coordinates of k are in the reciprocal axes of the conventional cell.", "The remaining notes are on the crystal's structure and ground state.", "The gap in r²SCAN+rVV10 is typically 20 to 30% too narrow, by our tests."], "structure": {"cell": {"a": 5.356, "b": 6.85, "c": 11.995, "alpha": 90.8, "beta": 95.89, "gamma": 101.68}, "sites": [["Zn", "1a", 0, 0, 0], ["H", "2i", 0.0357, 0.6597, 0.9028], ["H", "2i", 0.0954, 0.0227, 0.676], ["H", "2i", 0.0988, 0.6086, 0.4556], ["H", "2i", 0.1062, 0.7087, 0.2578], ["H", "2i", 0.1036, 0.133, 0.478], ["H", "2i", 0.1682, 0.2636, 0.18], ["H", "2i", 0.3015, 0.3962, 0.8868], ["H", "2i", 0.3098, 0.5836, 0.7393], ["H", "2i", 0.4776, 0.6091, 0.9079], ["C", "2i", 0.2705, 0.1048, 0.6466], ["C", "2i", 0.2751, 0.689, 0.4275], ["C", "2i", 0.2779, 0.7441, 0.3166], ["C", "2i", 0.2745, 0.1629, 0.5368], ["C", "2i", 0.4925, 0.3025, 0.3772], ["C", "2i", 0.4984, 0.7386, 0.5017], ["C", "2i", 0.4958, 0.1514, 0.7191], ["O", "2i", 0.1035, 0.2669, 0.1004], ["O", "2i", 0.2495, 0.8496, 0.0862], ["O", "2i", 0.2882, 0.6069, 0.6561], ["O", "2i", 0.2837, 0.1481, 0.9024], ["O", "2i", 0.2936, 0.2506, 0.314], ["O", "2i", 0.3125, 0.5397, 0.8717], ["S", "2i", 0.4889, 0.0512, 0.8567]], "relaxed_in": "r²SCAN+rVV10", "starting_structure": "a measured one from the Crystallography Open Database"}, "values": {"refractive_index_at_long_wavelengths": 1.77, "electronic_permittivity": 3.12, "refractive_index_at_589_nm": 1.81, "refractive_index_at_589_nm_by_polarisation": {"at 19° from b": 1.57, "at 24° from a": 1.87, "at 15° from c": 1.97}, "birefringence_at_long_wavelengths": 0.35, "birefringence_at_589_nm": 0.402, "abbe_number": 24, "onset_of_direct_absorption_at_1_per_μm_eV": 3.99, "onset_above_band_gap_eV": 0.28, "onset_of_direct_absorption_at_10_per_μm_eV": 4.29, "direct_absorption_at_589_nm_per_μm": 0, "efficiency_of_an_ideal_solar_cell_0.5_μm_thick_by_direct_absorption_percent": 0.2}, "ground_state": {"method": "r²SCAN+rVV10", "program": "dft", "energy_above_hull_meV_per_atom": 162, "magnetic_order": "none"}, "notes_on_the_results": {"notes": ["Every transition is moved up by 1.02 eV, which makes the least direct gap 3.74 eV, as in HSE06. The band gap in HSE06 is 3.70 eV, and without phonons nothing is absorbed between the two.", "The transition across r²SCAN+rVV10's least direct gap, at the zone-boundary point k = (−0.5, 0.5, 0.5), is weak: its Kane energy 2|p|²/m is 0.07 eV, as a mean over polarisations. The first transition at that point whose mean Kane energy is 1 eV or more lies 1.23 eV higher.", "Some polarisation reaches 1 per μm at 3.75 eV, and each has done so by 4.57 eV. But they don't all reach it at once until 4.89 eV.", "Up to 11 eV, the mean ε₂, smoothed, has 5 peaks, of which the lowest in energy and the most prominent are 0.79 at 4.3 eV, 2.8 at 5.1 eV, 2.8 at 6.5 eV and 1.7 at 9.3 eV.", "The remaining notes are on the crystal's structure and ground state.", "Its volume ends 5% smaller than in the measured structure from which it began. The calculation leaves out thermal and zero-point expansion."]}, "run_times": {"this_property": ["HSE06 single point with band energies (47 atoms, 30 k-points, bands at 6 k-points): 34 s on 32 vCPUs (AMD EPYC).", "r²SCAN+rVV10 single point with independent-particle optics, 2 runs (47 atoms, 40 k-points): 27 s (1 k-point for the optics, 65 empty bands) and 4.3 min (108 empty bands) on 16 vCPUs (AMD EPYC).", "Together these used 95 vCPU-minutes."]}}